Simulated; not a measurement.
{"formula": "Pd4Cu3Zn2", "space_group": "P-3m1", "property": "Bader charges", "method": {"name": "r²SCAN, with Bader's analysis of the density", "program": "our DFT code", "known_error": "In our tests on over 100 crystals, our DFT code's and VASP's mean charges of an element differed by 0.01 e in the median, and by about 0.3 e at most, in perchlorates, where our DFT code's match a calculation with all the electrons."}, "notes": ["Sites are numbered by element in the order of the structure's list, and are given only where an element's atoms differ by 0.05 e or more.", "A Bader charge is not an oxidation state: in a salt it's usually smaller, and in an alloy it also counts how the atoms share the space.", "Our own script averages the atoms' charges, and gives any maximum of the density on a bond between two like atoms of a non-metal or metalloid to those atoms.", "Electrons between the atoms, as in an electride, count as an atom's unless the density has a maximum there."], "structure": {"cell": {"a": 4.203, "c": 7.868}, "sites": [["Pd", "2c", 0, 0, 0.3277], ["Pd", "2d", "1/3", "2/3", 0.1126], ["Cu", "1a", 0, 0, 0], ["Cu", "2d", "1/3", "2/3", 0.4616], ["Zn", "2d", "1/3", "2/3", 0.7799]], "relaxed_in": "r²SCAN", "starting_structure": "a calculated one from the Alexandria database"}, "values": {"mean_charges_e": {"Pd": -0.36, "Cu": 0.16, "Zn": 0.49}, "charges_of_unlike_sites_e": {"Cu1": 0.22, "Cu2": 0.13}, "mean_basin_volumes_Å3": {"Pd": 16.0, "Cu": 11.5, "Zn": 10.9}}, "ground_state": {"method": "r²SCAN", "program": "our DFT code", "energy_above_hull_meV_per_atom": 52, "magnetic_order": "none"}, "notes_on_the_results": {"notes": ["The remaining notes are on the crystal's structure and ground state.", "The crystal's relaxation began in space group C2/m with 9 atoms in the primitive cell, and ended within 0.03 Å of the higher symmetry of space group P-3m1."]}, "run_times": {"this_property": ["Our DFT code, r²SCAN single point with Bader charges (9 atoms, 768 k-points): 27 s on 16 vCPUs (Intel Xeon)."]}}